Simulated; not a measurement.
{"formula": "Rb2H2P2O6·2H2O", "space_group": "P2_1/c", "property": "effective masses", "method": {"name": "r²SCAN without spin–orbit coupling or phonons, as the bare bands' conductivity masses, averaged over each edge's carriers at 300 K", "program": "The DFT code and BoltzTraP2 26.3.1", "known_error": "We have no test on bands as narrow as its holes', whose masses depend strongly on the functional, and whose real carriers often hop as small polarons, while in our tests the electrons' masses of 12 semiconductors were 8% off HSE06's."}, "notes": ["A carrier's mass is the harmonic mean over directions.", "The distance to the next band is the least at one k-point, among the states within 0.1 eV of the edge.", "A density-of-states mass gives the effective density of states at 300 K, and can lie under the conductivity mass where a band isn't parabolic.", "Values are capped at 50 mₑ. A heavier mass is only rough, and the interpolation's noise can make it far too light.", "Coordinates of k are in the reciprocal axes of the conventional cell.", "The remaining notes are on the crystal's structure and ground state.", "The gap in r²SCAN is typically 20 to 30% too narrow, by our tests."], "structure": {"cell": {"a": 14.807, "b": 9.102, "c": 6.838, "beta": 98.93}, "sites": [["Rb", "4e", 0.1331, 0.1545, 0.1161], ["Rb", "4e", 0.3192, 0.6155, 0.9111], ["H", "4e", 0.0754, 0.6856, 0.7917], ["H", "4e", 0.2056, 0.5568, 0.373], ["H", "4e", 0.3086, 0.5377, 0.4305], ["H", "4e", 0.3272, 0.1744, 0.5751], ["H", "4e", 0.3257, 0.2145, 0.9041], ["H", "4e", 0.4961, 0.1639, 0.3048], ["P", "4e", 0.0582, 0.5672, 0.0652], ["P", "4e", 0.4887, 0.0489, 0.8517], ["O", "4e", 0.0196, 0.7043, 0.1471], ["O", "4e", 0.1087, 0.6074, 0.8819], ["O", "4e", 0.1224, 0.0266, 0.7052], ["O", "4e", 0.2566, 0.5859, 0.4754], ["O", "4e", 0.2881, 0.2126, 0.4582], ["O", "4e", 0.3863, 0.0622, 0.7855], ["O", "4e", 0.4567, 0.6895, 0.6455], ["O", "4e", 0.4658, 0.0635, 0.2798]], "relaxed_in": "r²SCAN", "starting_structure": "a calculated one from the Materials Project"}, "values": {"electron_mass_mₑ": 0.9, "electron_masses_by_direction_mₑ": {"at 15° from [10−1]": 0.74, "along b": 0.85, "at 26° from [101]": 1.2}, "electron_density_of_states_mass_mₑ": 0.91, "effective_density_of_conduction_states_at_300_K_per_cm3": 2.2e+19, "conduction_bottom_at": "Γ", "distance_to_the_next_conduction_band_eV": 0.19, "hole_mass_mₑ": 12, "hole_masses_by_direction_mₑ": {"along b": 7.0, "along c": 10, "normal to the bc plane": "over 50"}, "hole_density_of_states_mass_mₑ": 8.6, "effective_density_of_valence_states_at_300_K_per_cm3": 6.3e+20, "valence_top_at": "zone-boundary point k = (0.5, 0, 0)", "distance_to_the_next_valence_band_eV": 0.0}, "ground_state": {"method": "r²SCAN", "program": "dft", "energy_above_hull_meV_per_atom": 56, "magnetic_order": "none"}, "notes_on_the_results": {"notes": ["The valence band comes within 0.02 eV of its top at Γ too.", "Holes, whose edge lies at the zone-boundary point k = (0.5, 0, 0): 7.04 mₑ along b, 10.0 along c and 510 normal to the bc plane, with a harmonic mean of 12.3. Their band comes within 0.02 eV of that edge at Γ, where the gap counts as direct. Their density-of-states mass, with all bands and valleys, is 8.57 mₑ. At the edge's own wavevector, the next band lies 0.19 eV lower. Among the states within 0.1 eV of the edge, that vertical distance falls to zero."]}, "run_times": {"this_property": ["r²SCAN single point with band energies, 6 runs (72 atoms, 12 k-points): from 15 s (bands at 13 k-points) to 2.6 min (bands at 320 k-points) on 16 vCPUs (AMD EPYC), summing to 7.9 min.", "BoltzTraP2, band interpolation and Boltzmann transport (72 atoms, 6 bands, 416 irreducible k-points): 8 s on 4 vCPUs (AMD EPYC).", "Together these used 2.1 vCPU-hours."]}}